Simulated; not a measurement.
{"formula": "Hg2CrF8", "space_group": "C2/m", "property": "magnetic ground state among collinear orders", "method": {"name": "r²SCAN+U+rVV10 (U = 1 eV on Cr)", "program": "dft", "known_error": "On oxides and halides with a U in our tests, it told rightly whether a magnet has a net moment or is an antiferromagnet in 158 of 184, missed measured ordered moments by 0.3 μB on average, and gave an order to 10 of 11 that really have none. Its competing phases and elements may have used any of our builds. Put on one zero, their energies agreed within 0.13 meV per atom in nine of ten, but about one magnetic run in fifty ended in another state."}, "notes": ["The moments are spins alone, and a site's is that within a sphere whose radius is about 0.4 of its atom's shortest bond.", "The values with spin–orbit coupling rest on a further run, with no atom moved and the spins started along c. All the others leave it out.", "In our tests on five chlorides and bromides, the gap in r²SCAN with a U was up to 1.5 eV too narrow. We have tested no fluoride, whose gap may be several eV too narrow."], "caution": "Some of these results are doubtful; see the notes after them.", "values": {"magnetic_order": "ferromagnetic", "kind_of_order_is_decided_in_this_method": false, "net_moment_μB_per_formula_unit": 2.0, "magnetisation_T": 0.15, "site_moments_μB": {"Cr": 1.63}, "with_spin_orbit": {"sizes_of_spin_moments_μB": {"Cr": 1.64}, "net_spin_moment_μB_per_formula_unit": 2.0}, "without_it_on_the_same_k_points": {"sizes_of_spin_moments_μB": {"Cr": 1.64}, "net_spin_moment_μB_per_formula_unit": 2.0}, "list_of_orders": [{"order": "spins opposed in all of the Cr–Cr pairs at 4.54 Å and none at 5.91 Å", "energy_meV_per_magnetic_atom": -0.1}, {"order": "parallel spins", "energy_meV_per_magnetic_atom": 0}, {"order": "spins opposed in all of the Cr–Cr pairs at 4.54 Å and half at 5.91 Å", "energy_meV_per_magnetic_atom": 0.5}, {"order": "spins opposed in none of the Cr–Cr pairs at 4.54 Å and half at 5.91 Å", "energy_meV_per_magnetic_atom": 0.6}]}, "structure": {"cell": {"a": 9.321, "b": 7.266, "c": 4.536, "beta": 96.82}, "sites": [["Hg", "4i", 0.3492, 0, 0.2076], ["Cr", "2a", 0, 0, 0], ["F", "4i", 0.1316, 0, 0.344], ["F", "4i", 0.4084, 0, 0.7305], ["F", "8j", 0.113, 0.174, 0.8608]], "relaxed_in": "r²SCAN+U+rVV10 (U = 1 eV on Cr)", "starting_structure": "a calculated one from the Alexandria database"}, "ground_state": {"method": "r²SCAN+U+rVV10", "program": "dft", "energy_above_hull_meV_per_atom": 33}, "notes_on_the_results": {"notes": ["By their coarse meshes of k-points, the list's energies can be several meV off.", "The magnetic order is undecided, since the lowest states are too close to rank with confidence. One of them has opposed spins and no net moment, and the values are for another.", "No state is clearly lower than this one, of those found from 12 collinear starts. The list's distances and energies, per Cr, are from rougher runs with fewer k-points, on the structure relaxed from parallel spins. With the full k-points, and relaxed only where that promised a gain, the best other state lies 0.1 meV per Cr lower. That is so slight that parallel spins are shown by convention. The gap depends on the order: in r²SCAN+U+rVV10 and on the same k-points, another state, with opposed spins and no net moment, has a gap that is 0.10 eV wider. The list leaves out further states, from +1.2 up.", "The electrons with a U may settle in several states, and this is the lowest that a search found in this cell."]}}